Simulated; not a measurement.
{"material": "amorphous Ni₆₃W₂₀B₁₇", "nominal_atomic_percent": {"B": 17.0, "Ni": 63.0, "W": 20.0}, "how_its_cells_were_made": "The learned potential PET-MAD-S 1.6 cooled 6 melts of about 100 atoms (starting temperature 3700 to 4200 K) at 100 to 110 K/ps, with its pressure corrected to DFT's, to 45% of their starting temperature, and then to 300 K in a few ps. VASP, in r²SCAN at one k-point, without spin, then relaxed each glass's atoms and volume at 0 K. So fast a quench leaves more disorder than a real glass has, and the composition may really crystallise or unmix.", "cell": "Number 3 of 6. One cell's values scatter about the glass's.", "atoms_in_the_cell": {"B": 16, "Ni": 62, "W": 20}, "structure": {"method": "A learned potential's quench, relaxed in r²SCAN by VASP.", "cubic_cell_side_angstrom": 10.23, "positions_angstrom": {"B": [[2.4, 6.49, 9.97], [10.04, 6.52, 4.54], [2.13, 8.07, 3.44], [9.01, 3.91, 3.79], [6.09, 8.11, 3.02], [7.11, 7.51, 5.85], [2.9, 2.99, 7.98], [6.53, 7.65, 7.91], [3.09, 9.35, 2.77], [0.83, 1.78, 5.77], [4.15, 3.77, 8.99], [10.2, 7.04, 1.29], [7.77, 2.78, 0.23], [7.92, 1.19, 2.99], [0.18, 7.82, 7.6], [6.59, 1.02, 6.58]], "Ni": [[6.31, 5.76, 7.08], [7.4, 9.43, 2.26], [4.73, 2.82, 0.5], [6.08, 6.57, 1.88], [7.16, 4.93, 3.23], [9.44, 10.12, 3.05], [9.85, 9.04, 0.83], [9.57, 3.42, 6.51], [8.29, 7.21, 1.35], [0.52, 2.98, 0.19], [8.37, 7.19, 7.45], [9.71, 2.01, 4.27], [6.01, 0.87, 3.58], [0.42, 3.56, 2.45], [4.39, 5.21, 3.15], [7.15, 2.99, 6.84], [0.91, 1.19, 1.82], [2.66, 2.01, 9.88], [2.04, 4.45, 6.9], [7.91, 0.39, 4.9], [2.87, 0.24, 8.32], [7.97, 7.41, 3.76], [4.79, 0.46, 10.22], [6.58, 4.22, 1.12], [5.79, 6.66, 4.44], [1.84, 2.24, 3.86], [3.42, 3.67, 4.68], [0.13, 7.9, 3.13], [2.7, 3.68, 1.72], [5.15, 7.72, 6.42], [2.38, 4.43, 9.44], [3.6, 8.63, 4.84], [7.18, 9.36, 7.0], [5.73, 4.43, 5.1], [5.0, 9.53, 2.07], [2.53, 9.93, 0.61], [7.45, 2.81, 4.47], [0.23, 4.6, 8.64], [6.55, 1.44, 1.32], [6.24, 9.0, 4.7], [2.93, 8.22, 7.14], [0.03, 6.0, 6.55], [1.43, 8.51, 9.18], [1.65, 6.44, 8.13], [1.45, 7.55, 5.24], [9.0, 2.72, 8.86], [1.05, 2.28, 7.85], [0.94, 5.42, 0.8], [8.78, 4.7, 0.3], [8.85, 1.06, 0.81], [9.5, 5.62, 2.79], [9.65, 6.88, 9.51], [4.43, 4.05, 6.96], [9.16, 9.24, 8.58], [2.81, 1.85, 6.25], [8.32, 2.98, 2.19], [4.78, 10.19, 6.31], [8.35, 4.92, 7.97], [3.71, 0.73, 4.32], [5.26, 2.14, 5.52], [1.86, 7.74, 1.35], [3.97, 7.48, 2.77]], "W": [[1.02, 9.86, 6.8], [6.35, 3.89, 8.94], [0.52, 0.61, 9.55], [8.16, 5.38, 5.4], [7.16, 1.05, 8.93], [6.88, 6.37, 9.68], [1.97, 5.79, 3.09], [5.31, 3.06, 3.01], [4.12, 6.17, 8.37], [4.84, 1.78, 8.08], [9.29, 8.59, 5.58], [4.19, 7.87, 0.31], [7.06, 8.95, 10.08], [3.46, 6.04, 5.51], [4.33, 5.28, 0.65], [1.34, 10.08, 4.18], [3.46, 1.34, 2.08], [0.78, 4.37, 4.81], [4.91, 9.03, 8.47], [9.06, 1.04, 6.9]]}}, "density": {"method": "The volume that VASP's r²SCAN gave after the learned potential's quench.", "known_error": "Against 31 measured amorphous metals it was 3% high on average, and its root-mean-square error in a change was 9%.", "g_per_cm3": 11.6}, "resistivity": {"method": "Calculated by the Kubo–Greenwood formula, in r²SCAN without spin, by our plane-wave PAW DFT code, at 500 eV on a shifted 3×3×3 mesh. The formula's delta function is broadened to a half-width of 0.1 eV at 1/e of its height. The conductivity is averaged over the axes. The structure is VASP's relaxed one, with no thermal motion, so the temperature enters only by the Fermi function. Spin–orbit coupling, localisation beyond the cell, and a real sample's impurities, voids and surfaces are left out.", "known_error": "It narrowly missed our bar on 93 measured amorphous metals with under 40% of Mn, Fe and Co. It was about 10% low on average, and the root-mean-square error of the logarithm was 26% (32% among films), against 53% for one constant. By a split made afterwards, the 71 that are based on transition metals give 21% against 28%, with 83% of clearly different pairs in the right order, where our bar is 85%. All ten that measure over 300 µΩ cm came out at 0.4 to 0.7 of that. Only one of the 93 held nitrogen, and none was a boride or phosphide of an early transition metal.", "at_300_k_microohm_cm": 129.0, "at_other_broadenings_microohm_cm": {"0.05 eV": 140.0, "0.2 eV": 130.0, "0.4 eV": 132.0}, "notes_on_the_results": {"cautions": ["Among the checked alloys that were calculated at 100 to 200 µΩ cm, one constant did as well as this method (22%), so a small difference from another such alloy may not be real."]}}, "density_of_states": {"method": "Our sums over the same levels, in r²SCAN without spin, by our plane-wave PAW DFT code, each broadened by exp(−x²/s²) with s = 0.15 eV, and counting both spins.", "known_error": "It wasn't checked against measurements. A measured Sommerfeld coefficient is larger than the bare one, by the electrons' coupling to vibrations and spins.", "at_the_fermi_level_per_ev_and_atom": 0.77}, "run_times": ["r²SCAN ground state and Kubo–Greenwood sums in our DFT code (98 atoms): 162 s on 16 vCPUs (AMD EPYC)."]}